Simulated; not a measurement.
{"title": "Electromigration barriers: the Al adatom on Al3Nb(112)", "crystal": {"formula": "Al3Nb", "structure": "D022", "space group": "I4/mmm (139)", "r²SCAN conventional cell's edges in Å, and its angles": [3.834, 3.834, 8.579, 90.0, 90.0, 90.0]}, "face": "An ideal cut, bare and relaxed, with no search for a reconstruction or segregation. It has Al and Nb outermost. Of the 5 densest lattice planes that were compared, this has the lowest r²SCAN surface energy, as the mean of a cut's two sides.", "method": "Plane-wave PAW DFT, in a periodic slab of 80 atoms, 9.4 Å thick, with its lowest layers held, about 15 Å of vacuum and a dipole correction, at the perfect crystal's lattice at 0 K, with no spin–orbit coupling or zero-point energy. The learned potential PET-MAD proposed the starting structures, and gives none of the values. Structures and vibrations are r²SCAN's, without spin, with 0.25 eV of Gaussian smearing and k-points about 0.19 Å⁻¹ apart. Energies are single points on an interpolated mesh that is twice as fine, extrapolated from 0.15 eV of smearing to none, each with a search for lower electronic and magnetic states at 0.29 Å⁻¹. PBEsol and RPBE take those structures, scaled to their own volumes of the crystal. The smooth cutoff's middle is 360 eV in r²SCAN and 360 eV in the others. The vibrations of form 3 and form 2 were run separately, in 5 minutes on an H100, and aren't among its listed runs.", "lab_check": "This method missed its lab check. The main method differed from 11 measured barriers of a metal's own adatom, on faces of Al, Cu, Ir, Rh and W, by 22% on average (9 too high), and gave no value for 1 more. Our limit for passing is 20%. Vacancies, formation energies and compounds' faces are unchecked.", "our_tests": "In r²SCAN, on pure metals, larger slabs moved 47 defects' easiest barriers on average by 5% of their mean size (0.29 eV at most, and 8 by over 10%), their formation energies by 10% (0.22 eV, and 22), and 39 activation energies by 4% (0.28 eV, and 7). Denser k-points moved barriers and activation energies by under 1% on average, and δD's prefactor by up to twofold. Compounds' faces weren't tested so. A search can miss a lower form or route. ", "about": "As this defect travels it carries 1 Al atom with it. A migration barrier is the highest saddle of the lowest route found on which the defect advances without end, over the lowest form that has the same atoms, which needn't lie on that route. How much it carries depends on its number too, so the activation energy adds its formation energy, with atoms taken from or given to the bulk. That is an effective energy at 300 °C, with the chemical potentials that the bulk's single defects set at the exact composition. δD is its number per area in equilibrium, with its vibrations' entropy, times its diffusion coefficient and an atom's volume, on a terrace with no steps or thermal expansion. Neither δD nor the activation energy is given where it forms for under 0.15 eV in this slab, since a face with so cheap a defect wouldn't stay as it was cut. Rates are from classical harmonic transition-state theory, with the forms in equilibrium with each other, and are poor for barriers under about 0.15 eV. All methods use r²SCAN's vibrations of all the free atoms, in which any mode under 0.8 THz counts as that, but for a saddle's unstable one. Diffusion is that of a walk on the listed hops. A hop with no prefactor of its own takes that of r²SCAN's limiting one, and a form with no vibrations of its own takes the entropy of r²SCAN's lowest. The walk's count of parallel paths can be threefold off. The temperatures stand for a working chip, an accelerated test and the hottest step in making its wiring, at zero pressure. The current's force isn't calculated here. Lengths are in Å, volumes in Å³, charges in e and moments in μB. Bader charges are rough, and are left out where the program found their basins unstable.", "search": {"about": "The potential tried the extra atom's hops, alone and in exchange with a neighbour. The defect could have at most two further misplaced atoms or empty sites, within about 5 Å, and no deeper than 1.6 Å. It sought no saddle over 7 eV. r²SCAN screened the likely hops by single points, and refined the lowest routes by climbing-image elastic bands.", "on the potential": {"forms": 8, "elastic bands": 88}, "in r²SCAN": {"single points": 11, "relaxations": 5, "elastic bands": 4}}, "supercell": [[10.1489, 5.4228, 0.0], [0.0, 10.8457, 0.0], [0.0, 0.0, 24.0]], "top layers of the clean face, in r²SCAN": {"Al": {"mean Bader charge": 0.09}, "Nb": {"mean Bader charge": -0.45}}, "forms, with energies over each method's lowest": [{"form": 1, "energy, eV": {"r²SCAN": 0.0, "PBEsol": 0.0, "RPBE": 0.0}, "in r²SCAN": {"parts": [{"part": "Al adatom", "height over the top": 1.88, "straight beneath": "Al, 4.4 down", "neighbours": {"Nb": "1 at 2.60", "Al": "2 at 2.70"}, "Bader charge": 0.1, "moment": 0.41}], "structure": {"elements, in order": "Al24Nb8Al37Nb12", "positions": [[4.3537, 2.7114, 6.5], [1.8165, 1.3557, 6.5], [1.8165, 4.0671, 6.5], [0.7281, 10.8457, 8.7919], [3.2653, 4.0671, 8.7919], [3.2653, 12.2014, 8.7919], [4.3537, 8.1343, 6.5], [1.8165, 6.7786, 6.5], [1.8165, 9.49, 6.5], [0.7281, 5.4228, 8.7919], [3.2653, 9.49, 8.7919], [3.2653, 6.7786, 8.7919], [9.4281, 8.1343, 6.5], [6.8909, 6.7786, 6.5], [6.8909, 9.49, 6.5], [5.8025, 5.4228, 8.7919], [8.3397, 9.49, 8.7919], [8.3397, 6.7786, 8.7919], [9.4281, 13.5571, 6.5], [6.8909, 12.2014, 6.5], [6.8909, 4.0671, 6.5], [5.8025, 10.8457, 8.7919], [8.3397, 14.9128, 8.7919], [8.3397, 12.2014, 8.7919], [4.3537, 10.8457, 6.5], [0.7281, 2.7114, 8.7919], [4.3537, 5.4228, 6.5], [0.7281, 8.1343, 8.7919], [9.4281, 5.4228, 6.5], [5.8025, 8.1343, 8.7919], [9.4281, 10.8457, 6.5], [5.8025, 13.5571, 8.7919], [2.1538, 2.7108, 11.1046], [4.6971, 12.2, 11.0961], [4.697, 4.0711, 11.0918], [3.5767, 10.8468, 13.3804], [1.0319, 4.071, 13.3852], [1.0477, 1.3583, 13.4132], [-0.0126, 2.703, 15.8818], [2.538, 12.1523, 15.6867], [2.4828, 4.0886, 15.6202], [2.154, 8.1359, 11.1046], [4.697, 6.7758, 11.0918], [4.6971, 9.4926, 11.0962], [3.586, 5.4239, 13.3582], [1.0477, 9.4899, 13.4131], [1.032, 6.777, 13.3851], [-0.0121, 8.1463, 15.8822], [2.4829, 6.7605, 15.6196], [2.5378, 9.5429, 15.6866], [7.227, 8.1369, 11.1025], [9.7726, 6.7754, 11.0976], [9.7667, 9.4929, 11.089], [8.6456, 5.4241, 13.3808], [6.1259, 9.4964, 13.4118], [6.139, 6.7895, 13.3963], [5.1287, 8.1381, 15.8494], [7.6247, 6.7297, 15.7107], [7.6233, 9.5361, 15.6958], [7.2271, 13.5555, 11.1026], [9.7668, 12.1997, 11.089], [9.7725, 14.9172, 11.0977], [8.6488, 10.8469, 13.3892], [6.1391, 4.0583, 13.3961], [6.1259, 12.1972, 13.4118], [5.1285, 13.5558, 15.8492], [7.6232, 12.1585, 15.6958], [7.6248, 4.1189, 15.7105], [3.4888, 5.4273, 17.7357], [2.1605, 10.8462, 11.0851], [3.5967, 2.7215, 13.4104], [10.0969, 5.4248, 15.6016], [2.1573, 5.4233, 11.0806], [3.5968, 8.1264, 13.4107], [10.1074, 10.8476, 15.6092], [7.2313, 5.4234, 11.0854], [8.6673, 8.1332, 13.3985], [4.9826, 5.4241, 15.6022], [7.2319, 10.8462, 11.0853], [8.6675, 13.5606, 13.3986], [5.0262, 10.8471, 15.6052]]}}}, {"form": 2, "energy, eV": {"r²SCAN": 0.06, "PBEsol": 0.02, "RPBE": 0.03}, "in r²SCAN": {"parts": [{"part": "Al adatom", "height over the top": 1.82, "straight beneath": "no atom", "neighbours": {"Al": "2 at 2.65", "Nb": "1 at 2.66"}}], "its vibrations' entropy over form 1's, in k": 0.1, "its share of these defects at 300 °C": 0.23}}, {"form": 3, "energy, eV": {"r²SCAN": 0.07, "PBEsol": 0.13, "RPBE": 0.07}, "in r²SCAN": {"parts": [{"part": "Al adatom", "height over the top": 1.34, "straight beneath": "Nb, 3.7 down", "neighbours": {"Al": "1 at 2.44, 2 at 2.58"}}], "other atoms far off any site, with that distance": [["Al", 0.71]], "its vibrations' entropy over form 1's, in k": -1.0, "its share of these defects at 300 °C": 0.07}}], "hops, with energies likewise": [{"hop": 1, "from form": 2, "to form": 1, "moves": ["Al goes 1.86 Å"], "saddle, eV": {"r²SCAN": 0.17, "PBEsol": 0.17, "RPBE": 0.16}, "r²SCAN Vineyard prefactor from form 1, THz": 2.4}, {"hop": 2, "from form": 1, "to form": 2, "moves": ["Al goes 3.22 Å"], "saddle, eV": {"r²SCAN": 0.21, "PBEsol": 0.21, "RPBE": 0.17}, "r²SCAN Vineyard prefactor from form 1, THz": 6.6}, {"hop": 3, "from form": 1, "to form": 3, "moves": ["Al goes 2.81 Å"], "saddle, eV": {"r²SCAN": 0.36, "PBEsol": 0.3, "RPBE": 0.28}, "r²SCAN Vineyard prefactor from form 1, THz": 3.7}], "directions": {"along [11-1]": {"the hops in one period of r²SCAN's route, each in some orientation and sense": [2, 1], "limiting hop": {"r²SCAN": 2, "PBEsol": 2, "RPBE": 2}, "migration barrier, eV": {"r²SCAN": 0.21, "PBEsol": 0.21, "RPBE": 0.17, "spread": "0.04 eV, or 20% of their mean size"}, "activation energy, with its formation, eV": {"r²SCAN": 1.03, "PBEsol": 1.02, "RPBE": 0.93, "spread": "0.10 eV, or 10% of their mean size"}, "rates": {"r²SCAN unstable mode, i THz": 1.8, "r²SCAN Vineyard prefactor from form 1, in the fixed cell, THz": 6.6, "log10 of the passages over one such saddle each way, per second, over the number of defects in the lowest form": {"100 °C": {"r²SCAN": 10.0, "PBEsol": 10.0, "RPBE": 10.5, "spread": 0.5}, "300 °C": {"r²SCAN": 11.0, "PBEsol": 11.0, "RPBE": 11.3, "spread": 0.3}, "400 °C": {"r²SCAN": 11.3, "PBEsol": 11.2, "RPBE": 11.5, "spread": 0.3}}}, "log10 of the defect's own diffusion coefficient at 300 °C, in cm²/s": {"r²SCAN": -4.1, "PBEsol": -4.2, "RPBE": -4.0}, "log10 of δD, in cm³/s": {"100 °C": {"r²SCAN": -23.4, "PBEsol": -23.2, "RPBE": -22.3, "spread": 1.1}, "300 °C": {"r²SCAN": -18.6, "PBEsol": -18.5, "RPBE": -17.9, "spread": 0.7}, "400 °C": {"r²SCAN": -17.3, "PBEsol": -17.2, "RPBE": -16.7, "spread": 0.6}}, "limiting saddle, in r²SCAN": {"moving atoms": [{"element": "Al", "off the straight line": 0.88, "neighbours": {"Nb": "1 at 2.55", "Al": "1 at 2.85, 1 at 3.21"}, "Bader charge": 0.29, "moment": 0.52}], "structure": {"elements, in order": "Al24Nb8Al37Nb12", "positions": [[4.3537, 2.7114, 6.5], [1.8165, 1.3557, 6.5], [1.8165, 4.0671, 6.5], [0.7281, 10.8457, 8.7919], [3.2653, 4.0671, 8.7919], [3.2653, 12.2014, 8.7919], [4.3537, 8.1343, 6.5], [1.8165, 6.7786, 6.5], [1.8165, 9.49, 6.5], [0.7281, 5.4228, 8.7919], [3.2653, 9.49, 8.7919], [3.2653, 6.7786, 8.7919], [9.4281, 8.1343, 6.5], [6.8909, 6.7786, 6.5], [6.8909, 9.49, 6.5], [5.8025, 5.4228, 8.7919], [8.3397, 9.49, 8.7919], [8.3397, 6.7786, 8.7919], [9.4281, 13.5571, 6.5], [6.8909, 12.2014, 6.5], [6.8909, 4.0671, 6.5], [5.8025, 10.8457, 8.7919], [8.3397, 14.9128, 8.7919], [8.3397, 12.2014, 8.7919], [4.3537, 10.8457, 6.5], [0.7281, 2.7114, 8.7919], [4.3537, 5.4228, 6.5], [0.7281, 8.1343, 8.7919], [9.4281, 5.4228, 6.5], [5.8025, 8.1343, 8.7919], [9.4281, 10.8457, 6.5], [5.8025, 13.5571, 8.7919], [2.1507, 2.7122, 11.1071], [4.6951, 12.1997, 11.0973], [4.6955, 4.0695, 11.0973], [3.5711, 10.847, 13.38], [1.0428, 4.0671, 13.4017], [1.0468, 1.3563, 13.4095], [0.0109, 2.7119, 15.8646], [2.5341, 12.1581, 15.6888], [2.5152, 4.119, 15.6844], [2.1503, 8.1345, 11.1076], [4.6972, 6.775, 11.0961], [4.6972, 9.4927, 11.0975], [3.5693, 5.4196, 13.3625], [1.0494, 9.4886, 13.408], [1.0384, 6.778, 13.3945], [0.0044, 8.1364, 15.8679], [2.4979, 6.7267, 15.6678], [2.5285, 9.5388, 15.6878], [7.2272, 8.1358, 11.102], [9.7714, 6.7757, 11.0958], [9.7696, 9.4927, 11.0938], [8.6485, 5.4223, 13.3728], [6.1241, 9.4951, 13.4117], [6.1345, 6.7912, 13.4052], [5.0776, 8.1594, 15.8463], [7.6356, 6.7204, 15.7005], [7.6119, 9.536, 15.6981], [7.226, 13.5555, 11.1025], [9.7672, 12.1996, 11.0911], [9.7717, 14.9163, 11.095], [8.639, 10.8451, 13.3757], [6.1354, 4.0568, 13.4039], [6.1214, 12.2017, 13.4116], [5.1079, 13.5707, 15.8615], [7.6119, 12.1605, 15.6866], [7.6214, 4.1195, 15.6995], [5.3878, 6.2645, 17.9476], [2.1602, 10.8456, 11.0821], [3.5922, 2.7131, 13.4106], [10.0888, 5.4214, 15.5942], [2.1565, 5.424, 11.0758], [3.5958, 8.1289, 13.4149], [10.086, 10.847, 15.5867], [7.2322, 5.4228, 11.0829], [8.6711, 8.1349, 13.3983], [5.0019, 5.4429, 15.5682], [7.2301, 10.8449, 11.0813], [8.6725, 13.5566, 13.3934], [5.0182, 10.85, 15.6077]]}}}, "across [11-1]": {"the hops in one period of r²SCAN's route, each in some orientation and sense": [3, 3], "limiting hop": {"r²SCAN": 3, "PBEsol": 3, "RPBE": 3}, "migration barrier, eV": {"r²SCAN": 0.36, "PBEsol": 0.3, "RPBE": 0.28, "spread": "0.08 eV, or 25% of their mean size"}, "activation energy, with its formation, eV": {"r²SCAN": 1.18, "PBEsol": 1.1, "RPBE": 1.04, "spread": "0.14 eV, or 13% of their mean size"}, "rates": {"r²SCAN unstable mode, i THz": 2.5, "r²SCAN Vineyard prefactor from form 1, in the fixed cell, THz": 3.7, "log10 of the passages over one such saddle each way, per second, over the number of defects in the lowest form": {"100 °C": {"r²SCAN": 7.8, "PBEsol": 8.6, "RPBE": 8.8, "spread": 1.0}, "300 °C": {"r²SCAN": 9.4, "PBEsol": 10.0, "RPBE": 10.1, "spread": 0.7}, "400 °C": {"r²SCAN": 9.9, "PBEsol": 10.3, "RPBE": 10.5, "spread": 0.6}}}, "log10 of the defect's own diffusion coefficient at 300 °C, in cm²/s": {"r²SCAN": -5.5, "PBEsol": -5.1, "RPBE": -4.9}, "log10 of δD, in cm³/s": {"100 °C": {"r²SCAN": -25.6, "PBEsol": -24.6, "RPBE": -23.7, "spread": 1.9}, "300 °C": {"r²SCAN": -20.1, "PBEsol": -19.4, "RPBE": -18.8, "spread": 1.3}, "400 °C": {"r²SCAN": -18.5, "PBEsol": -18.0, "RPBE": -17.5, "spread": 1.0}}, "limiting saddle, in r²SCAN": {"moving atoms": [{"element": "Al", "off the straight line": 0.34, "neighbours": {"Al": "2 at 2.63", "Nb": "1 at 2.73"}, "Bader charge": -0.01, "moment": 0.23}], "structure": {"elements, in order": "Al24Nb8Al37Nb12", "positions": [[4.3537, 2.7114, 6.5], [1.8165, 1.3557, 6.5], [1.8165, 4.0671, 6.5], [0.7281, 10.8457, 8.7919], [3.2653, 4.0671, 8.7919], [3.2653, 12.2014, 8.7919], [4.3537, 8.1343, 6.5], [1.8165, 6.7786, 6.5], [1.8165, 9.49, 6.5], [0.7281, 5.4228, 8.7919], [3.2653, 9.49, 8.7919], [3.2653, 6.7786, 8.7919], [9.4281, 8.1343, 6.5], [6.8909, 6.7786, 6.5], [6.8909, 9.49, 6.5], [5.8025, 5.4228, 8.7919], [8.3397, 9.49, 8.7919], [8.3397, 6.7786, 8.7919], [9.4281, 13.5571, 6.5], [6.8909, 12.2014, 6.5], [6.8909, 4.0671, 6.5], [5.8025, 10.8457, 8.7919], [8.3397, 14.9128, 8.7919], [8.3397, 12.2014, 8.7919], [4.3537, 10.8457, 6.5], [0.7281, 2.7114, 8.7919], [4.3537, 5.4228, 6.5], [0.7281, 8.1343, 8.7919], [9.4281, 5.4228, 6.5], [5.8025, 8.1343, 8.7919], [9.4281, 10.8457, 6.5], [5.8025, 13.5571, 8.7919], [2.1518, 2.712, 11.1052], [4.6896, 12.2023, 11.094], [4.6939, 4.0688, 11.0942], [3.5582, 10.8533, 13.4051], [1.0188, 4.0723, 13.3573], [1.0643, 1.3636, 13.4524], [-0.0263, 2.7059, 15.8663], [2.5818, 12.2406, 15.8199], [2.4115, 4.1091, 15.5872], [2.1539, 8.1355, 11.1103], [4.6951, 6.7778, 11.0998], [4.6909, 9.4961, 11.1016], [3.5846, 5.4275, 13.3791], [1.0474, 9.4958, 13.4152], [1.0505, 6.7824, 13.4025], [0.0263, 8.1329, 15.8625], [2.5263, 6.7382, 15.7085], [2.5342, 9.574, 15.7057], [7.2192, 8.1321, 11.1048], [9.7775, 6.7742, 11.1064], [9.7615, 9.4897, 11.0774], [8.6564, 5.4245, 13.3727], [6.1196, 9.4768, 13.4118], [6.1226, 6.7804, 13.4256], [5.0886, 8.1137, 15.8905], [7.606, 6.7224, 15.7015], [7.6024, 9.5223, 15.6757], [7.23, 13.5568, 11.094], [9.7749, 12.199, 11.0927], [9.7755, 14.9159, 11.097], [8.636, 10.8405, 13.3613], [6.1348, 4.0689, 13.3861], [6.1354, 12.1708, 13.3759], [5.3024, 13.5034, 15.6767], [7.6571, 12.139, 15.6928], [7.6668, 4.1227, 15.6864], [4.017, 3.8257, 17.6483], [2.1614, 10.8478, 11.0898], [3.6022, 2.7145, 13.4017], [10.0895, 5.4254, 15.604], [2.1594, 5.4231, 11.0789], [3.5921, 8.1413, 13.4182], [10.0742, 10.846, 15.5656], [7.2296, 5.4198, 11.0871], [8.6612, 8.129, 13.3894], [4.9997, 5.3815, 15.6285], [7.2287, 10.8467, 11.0768], [8.6784, 13.5568, 13.3885], [5.0366, 10.8299, 15.6065]]}}}}, "for reference, copper's adatom on (111), calculated alike": {"migration barrier, eV": {"r²SCAN": 0.05, "PBEsol": 0.05, "RPBE": 0.05}, "activation energy, with its formation, eV": {"r²SCAN": 0.94, "PBEsol": 0.99, "RPBE": 0.75}}, "doubts": ["Some of these results are doubtful; see the notes after them."], "notes_on_the_results": {"doubts": ["The search found other magnetic states, lower by up to 0.15 eV in r²SCAN, 0.04 eV in PBEsol and 0.07 eV in RPBE. Their energies are used, but their structures weren't relaxed again. r²SCAN tends to overstate metals' magnetism."]}, "run_times": ["r²SCAN relaxation of the crystal, and its stresses in each functional, in the DFT code (4 atoms): 45 s on 16 vCPUs (AMD EPYC).", "r²SCAN relaxation of the clean face in the DFT code (20 atoms): 10 s on 16 vCPUs (AMD EPYC).", "r²SCAN relaxation (80 atoms): 24 s on 16 vCPUs (AMD EPYC).", "r²SCAN single point, with a search for lower electronic states, in the DFT code (80 atoms): 789 s on 16 vCPUs (AMD EPYC).", "PBEsol single point, with a search for lower electronic states, in the DFT code (80 atoms): 116 s on 16 vCPUs (Intel Xeon).", "RPBE single point, with a search for lower electronic states, in the DFT code (80 atoms): 127 s on 16 vCPUs (AMD EPYC).", "r²SCAN vibrations in the DFT code, 5 runs (80 to 81 atoms): 46 to 244 s each on one H200.", "search for forms and paths on a learned potential (81 atoms): 704 s on 16 vCPUs (AMD EPYC).", "r²SCAN single points on proposed structures in the DFT code, 2 runs (81 atoms): 106 to 121 s each on 16 vCPUs (AMD EPYC).", "r²SCAN relaxation, 5 runs (81 atoms): 9 to 16 s each on one H200.", "r²SCAN climbing-image elastic band in the DFT code, 4 runs (81 atoms): 16 to 29 s each on one H200.", "r²SCAN single point, with a search for lower electronic states, in the DFT code, 6 runs (81 atoms): 21 to 50 s each on one H200.", "PBEsol single point, with a search for lower electronic states, in the DFT code, 6 runs (81 atoms): 12 to 20 s each on one H200.", "RPBE single point, with a search for lower electronic states, in the DFT code, 6 runs (81 atoms): 12 to 17 s each on one H200."]}